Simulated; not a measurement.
{"material": "amorphous Si₈₈Zr₁₂ oxynitride with 83% N", "family": "silicate glasses and oxynitrides", "design": {"base": "Si", "second": "Zr", "second_percent": 12, "third": null, "third_percent": 0, "fourth": null, "fourth_percent": 0, "nitrogen": 83}, "nominal_atomic_percent": {"N": 48.61, "O": 9.96, "Si": 36.46, "Zr": 4.97}, "method": "One cell of this glass, which learned potentials quenched from the melt and DFT then relaxed. One cell's values scatter about the glass's. Springs kept the hot anions from pairing. So fast a quench leaves more disorder than a real glass has, and the composition may really crystallise or unmix. VASP then calculated the cells in r²SCAN+rVV10 at one k-point, without spin. A cell counts as relaxed if no force is over 0.15 eV/Å. A learned potential proposes how the ions follow a strain or a field, and directions in which it slides are pinned. That can leave one cell's modulus a fifth too high. The moduli are Voigt's averages, an upper bound. Neighbours are counted within 1.32 times the cation's usual distance to its three nearest anions, and their means are over the cations. The mean bond length averages each kind of bond's median. The formation energy is from the elements' crystals and molecules, whose runs had their own cutoff and k-meshes, with no correction. The electrons' responses are plain r²SCAN's. The spectrum is of independent electrons on a finer mesh, with the empty bands raised by HSE06's shift. Tauc's line is fitted where α is 30,000 to 200,000 per cm, and no gap is given where it ends well below the cells' lowest transitions. The index is at 633 nm, from ε∞ in a finite field, with that spectrum's dispersion.", "check_against_measurements": {"summary": "Against measurements on dense films and bulk glasses of oxides and oxynitrides, this method's mean error, and its root-mean-square error in a change, were: density 1% low and 5% (45 cases); Young's modulus 18% low and 21% (29 cases); index 1% high and 3% (34 cases); dielectric constant κ 3% low and 37% (76 cases); Tauc gap 13% low and 23% (31 cases, and 1 with no value). Over amorphous materials of all sorts, they were 1% high and 2% for 50 bond lengths, and 1% high and 13% for 53 coordination numbers. No formation energy or thermal conductivity was compared.", "properties": {"density": {"bar": "met", "least_change_taken_as_resolved": "12%"}, "Young's modulus": {"bar": "missed, with an error in a change of 21% (23% among films), against a bar of 11% and 64% for predicting no change", "least_change_taken_as_resolved": "26%"}, "refractive index": {"bar": "missed, with an error in a change of 4.1% among films, against a bar of 3.5% and 19% for predicting no change", "least_change_taken_as_resolved": "7%"}, "dielectric constant κ": {"bar": "missed, with an error in a change of 37% (45% among films), against a bar of 15% and 90% for predicting no change", "least_change_taken_as_resolved": "45%"}, "Tauc gap": {"bar": "missed, with an error in a change of 23%, against a bar of 9% and 39% for predicting no change", "least_change_taken_as_resolved": "26%"}, "mean bond length": {"bar": "missed, with an error in a change of 2.7% among films, against a bar of 2% and 22% for predicting no change", "least_change_taken_as_resolved": "4%"}, "mean coordination number": {"bar": "missed, with an error in a change of 13% (15% among films), against a bar of 10% and 69% for predicting no change", "least_change_taken_as_resolved": "17%"}}}, "atoms_in_the_cell": {"N": 48, "O": 10, "Si": 36, "Zr": 5}, "density_g_per_cm3": 3.338, "youngs_modulus_gpa": 214.655, "mean_coordination": 4.268, "mean_bond_length_angstrom": 1.816, "formation_energy_ev_per_atom": -1.45, "static_dielectric_constant": 9.389, "refractive_index": 2.064, "tauc_gap_ev": 3.35, "bulk_modulus_gpa": 141.987, "shear_modulus_gpa": 85.997, "electronic_dielectric_constant": 4.112, "hse06_gap_between_levels_at_gamma_ev": 3.636, "failures": [], "structure_from_the_learned_potential": {"cubic_cell_side_angstrom": 10.457, "positions_angstrom": {"N": [[8.106, 9.074, 6.615], [2.609, 8.647, 3.971], [5.418, 1.658, 10.145], [6.35, 5.668, 3.71], [2.667, 2.13, 0.22], [1.247, 6.681, 7.378], [1.918, 8.003, 10.232], [7.99, 8.169, 4.001], [10.248, 3.062, 4.262], [1.009, 4.267, 1.952], [3.434, 4.377, 3.547], [5.079, 2.391, 4.947], [9.744, 2.11, 6.918], [8.959, 5.338, 2.89], [3.302, 10.406, 9.087], [8.295, 7.233, 8.882], [7.05, 9.756, 9.12], [2.545, 6.59, 2.18], [7.265, 1.397, 7.955], [5.819, 7.742, 7.738], [7.712, 1.411, 0.564], [7.629, 6.402, 6.182], [1.9, 3.548, 6.095], [9.824, 4.872, 6.353], [3.673, 4.478, 0.724], [7.56, 3.373, 5.795], [3.297, 8.692, 6.814], [3.461, 6.52, 8.452], [3.659, 3.09, 8.539], [7.223, 7.552, 0.827], [5.156, 8.724, 2.609], [1.02, 5.469, 4.477], [9.045, 9.305, 0.604], [7.523, 0.845, 4.465], [1.503, 4.936, 9.748], [6.649, 4.259, 1.035], [10.377, 6.55, 0.812], [5.519, 7.854, 5.101], [7.889, 4.18, 8.109], [10.437, 7.726, 5.221], [7.279, 2.952, 2.999], [10.232, 10.015, 4.445], [4.89, 2.121, 2.133], [5.646, 10.224, 6.389], [3.168, 1.072, 6.612], [3.169, 10.177, 1.466], [3.405, 6.064, 5.593], [4.676, 8.273, 10.317]], "O": [[2.735, 1.864, 3.156], [5.079, 6.362, 1.661], [4.394, 0.04, 4.192], [0.958, 10.241, 7.54], [0.518, 8.375, 2.456], [1.384, 2.182, 8.302], [9.396, 4.159, 0.062], [9.856, 0.89, 9.459], [5.68, 5.79, 9.667], [10.098, 1.1, 1.752]], "Si": [[4.981, 8.597, 6.53], [8.114, 2.646, 7.289], [2.476, 4.769, 5.002], [9.162, 8.863, 5.203], [10.435, 4.547, 3.373], [0.112, 3.349, 5.922], [5.606, 7.868, 1.225], [2.867, 6.991, 6.899], [3.65, 9.521, 3.01], [6.443, 2.422, 1.358], [2.606, 2.585, 7.296], [7.388, 4.661, 2.761], [7.11, 10.25, 7.433], [1.332, 7.411, 1.311], [8.136, 4.838, 6.511], [3.873, 1.58, 9.519], [5.21, 5.096, 0.654], [7.538, 7.567, 7.426], [6.842, 2.432, 4.569], [6.928, 6.871, 4.697], [0.273, 4.908, 0.528], [2.767, 3.714, 9.935], [9.241, 0.542, 0.504], [3.218, 9.229, 10.384], [2.606, 4.912, 2.06], [0.173, 1.15, 8.079], [4.524, 0.915, 5.632], [0.929, 8.716, 4.079], [4.901, 7.136, 9.034], [1.857, 6.527, 9.069], [0.335, 6.224, 5.943], [4.121, 2.756, 3.528], [7.95, 8.549, 10.005], [3.293, 1.46, 1.633], [6.829, 0.961, 9.619], [2.61, 10.135, 7.52]], "Zr": [[8.983, 7.544, 2.03], [9.455, 1.301, 3.597], [7.933, 5.273, 9.784], [6.422, 9.617, 4.181], [4.169, 6.744, 3.697]]}}, "structure_relaxed_by_dft": {"cubic_cell_side_angstrom": 10.458, "positions_angstrom": {"N": [[8.134, 9.07, 6.651], [2.581, 8.672, 3.968], [5.404, 1.632, 10.141], [6.358, 5.678, 3.71], [2.679, 2.143, 0.215], [1.241, 6.679, 7.379], [1.919, 8.002, 10.235], [7.988, 8.161, 4.024], [10.242, 3.067, 4.266], [1.015, 4.268, 1.955], [3.449, 4.393, 3.54], [5.082, 2.394, 4.94], [9.737, 2.1, 6.914], [8.968, 5.345, 2.904], [3.288, 10.402, 9.077], [8.299, 7.226, 8.911], [7.064, 9.75, 9.134], [2.541, 6.602, 2.187], [7.251, 1.387, 7.961], [5.826, 7.758, 7.739], [7.704, 1.398, 0.574], [7.628, 6.399, 6.206], [1.903, 3.545, 6.082], [9.82, 4.873, 6.358], [3.676, 4.5, 0.707], [7.551, 3.372, 5.81], [3.304, 8.697, 6.793], [3.458, 6.538, 8.45], [3.655, 3.09, 8.528], [7.231, 7.572, 0.854], [5.12, 8.703, 2.613], [1.012, 5.461, 4.479], [9.058, 9.317, 0.618], [7.514, 0.833, 4.481], [1.502, 4.942, 9.746], [6.657, 4.26, 1.044], [10.371, 6.54, 0.808], [5.534, 7.852, 5.094], [7.897, 4.168, 8.123], [10.427, 7.726, 5.217], [7.302, 2.952, 3.01], [10.202, 10.021, 4.436], [4.906, 2.135, 2.126], [5.662, 10.225, 6.367], [3.173, 1.065, 6.601], [3.178, 10.186, 1.455], [3.4, 6.082, 5.583], [4.674, 8.27, 10.317]], "O": [[2.754, 1.873, 3.151], [5.094, 6.356, 1.664], [4.394, 0.03, 4.19], [0.954, 10.228, 7.533], [0.492, 8.366, 2.452], [1.387, 2.166, 8.28], [9.394, 4.143, 0.069], [9.853, 0.898, 9.458], [5.693, 5.799, 9.664], [10.099, 1.13, 1.759]], "Si": [[4.992, 8.599, 6.516], [8.106, 2.632, 7.299], [2.48, 4.779, 4.999], [9.156, 8.87, 5.219], [10.447, 4.543, 3.372], [0.109, 3.351, 5.925], [5.603, 7.871, 1.223], [2.861, 6.998, 6.896], [3.626, 9.528, 3.006], [6.467, 2.433, 1.374], [2.614, 2.582, 7.281], [7.398, 4.666, 2.772], [7.114, 10.238, 7.437], [1.32, 7.405, 1.306], [8.131, 4.833, 6.528], [3.863, 1.574, 9.502], [5.218, 5.097, 0.648], [7.55, 7.568, 7.449], [6.847, 2.425, 4.581], [6.941, 6.872, 4.716], [0.274, 4.897, 0.527], [2.77, 3.724, 9.926], [9.253, 0.545, 0.51], [3.217, 9.232, 10.379], [2.61, 4.921, 2.051], [0.167, 1.141, 8.071], [4.531, 0.914, 5.623], [0.909, 8.732, 4.075], [4.904, 7.143, 9.028], [1.851, 6.538, 9.072], [0.326, 6.226, 5.942], [4.137, 2.77, 3.523], [7.965, 8.552, 10.026], [3.306, 1.465, 1.622], [6.817, 0.944, 9.629], [2.609, 10.127, 7.505]], "Zr": [[8.977, 7.526, 2.071], [9.439, 1.321, 3.598], [7.941, 5.261, 9.787], [6.408, 9.614, 4.147], [4.196, 6.742, 3.684]]}}, "run_times": ["melt and quench on the learned potential PET-MAD-S 1.6 (with VASP's single points, to correct its pressure), 6 runs (99 to 101 atoms): 5,322 to 7,425 s each on 4 vCPUs (AMD EPYC).", "r²SCAN+rVV10 relaxation in VASP, 6 runs (99 to 101 atoms): 216 to 394 s each on 16 vCPUs (AMD EPYC, Intel Xeon).", "r²SCAN response to a field in VASP, 4 runs (99 atoms): 859 to 1,287 s each on 16 vCPUs (AMD EPYC, Intel Xeon).", "r²SCAN+rVV10 force constants in VASP, 4 runs (99 atoms): 290 to 582 s each on 16 vCPUs (AMD EPYC, Intel Xeon).", "r²SCAN+rVV10 elastic constants in VASP, 6 runs (99 to 101 atoms): 507 to 1,079 s each on 16 vCPUs (AMD EPYC, Intel Xeon).", "HSE06 levels in VASP, 4 runs (99 atoms): 102 to 142 s each on 16 vCPUs (AMD EPYC).", "r²SCAN optical spectrum in VASP, 4 runs (99 atoms): 390 to 668 s each on 16 vCPUs (AMD EPYC, Intel Xeon)."]}